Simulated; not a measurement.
{"formula": "Ti3Ir2Au", "space_group": "P4/mmm", "property": "Bader charges", "method": {"name": "r²SCAN, with Bader's analysis of the density", "program": "our DFT code", "known_error": "In our tests on over 100 crystals, our DFT code's and VASP's mean charges of an element differed by 0.01 e in the median, and by about 0.3 e at most, in perchlorates, where our DFT code's match a calculation with all the electrons."}, "notes": ["Sites are numbered by element in the order of the structure's list, and are given only where an element's atoms differ by 0.05 e or more.", "A Bader charge is not an oxidation state: in a salt it's usually smaller, and in an alloy it also counts how the atoms share the space.", "Our own script averages the atoms' charges, and gives any maximum of the density on a bond between two like atoms of a non-metal or metalloid to those atoms.", "Electrons between the atoms, as in an electride, count as an atom's unless the density has a maximum there.", "The values leave out spin–orbit coupling.", "The remaining notes are on the crystal's structure and ground state.", "r²SCAN can give a metal moments that are too large, or that the real one lacks, and can choose the wrong order."], "values": {"mean_charges_e": {"Ti": 1.46, "Ir": -1.58, "Au": -1.22}, "charges_of_unlike_sites_e": {"Ti1": 1.56, "Ti2": 1.41}, "mean_basin_volumes_Å3": {"Ti": 9.7, "Ir": 21.0, "Au": 22.6}}, "structure": {"cell": {"a": 2.935, "c": 10.865}, "sites": [["Ti", "1a", 0, 0, 0], ["Ti", "2g", 0, 0, 0.316], ["Ir", "2h", 0.5, 0.5, 0.1515], ["Au", "1d", 0.5, 0.5, 0.5]], "relaxed_in": "r²SCAN", "starting_structure": "a calculated one from the Alexandria database"}, "ground_state": {"method": "r²SCAN", "program": "our DFT code", "energy_above_hull_meV_per_atom": 24, "magnetic_order": "ferromagnetic"}, "run_times": {"this_property": ["Our DFT code, r²SCAN single point with Bader charges (6 atoms, 1,152 k-points, spin-polarised): 78 s on 4 vCPUs (AMD EPYC)."]}}